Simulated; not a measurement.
{"material": "CuAl", "structure_type": "space group C2/m", "space_group": "C2/m (12)", "method": "Plane-wave PAW DFT, on a perfect, fully ordered crystal. r²SCAN, PBEsol and RPBE each relaxed it at 0 K within its space group, and searched its primitive cell for a lower electronic or magnetic state. Each keeps its own lattice. The main method is r²SCAN, whose lattice and moments any further method takes, with no such search. Spin–orbit coupling is left out unless it's named. The linearised Boltzmann equation was solved with harmonic phonons and their couplings from density-functional perturbation theory. It leaves out thermal expansion, anharmonicity, defects, and scattering by other electrons or by spins. A mean resistivity is that of the mean conductivity. A mean free path is the Fermi surface's ρλ over the resistivity, unless it's weighted by the current.", "lab_check": "This method missed its lab check. At room temperature the main method differed from the measured phonon-limited resistivities of 10 compounds by a factor of 1.6 on average (7 too low). Studies of one compound can differ by 70%. It differed from 16 less certain values, most of which include defects' resistance, by a factor of 1.9 on average (15 too low).", "conventional_cell_by_method": {"r²SCAN": {"a_A": 11.975, "b_A": 4.0657, "c_A": 6.8544, "beta_deg": 124.89}, "PBEsol": {"a_A": 11.955, "b_A": 4.0591, "c_A": 6.8333, "beta_deg": 124.85}, "RPBE": {"a_A": 12.2163, "b_A": 4.14, "c_A": 6.9902, "beta_deg": 124.96}}, "primitive_cell_in_r²SCAN": {"vectors_A": [[5.9875, -2.0328, 0.0], [5.9875, 2.0328, 0.0], [-3.9204, 0.0, 5.6226]], "fractional_sites": [["Al", 0.5, 0.5, 0.5], ["Al", 0.1558, 0.1558, 0.4616], ["Al", 0.8442, 0.8442, 0.5384], ["Al", 0.3775, 0.3775, 0.9955], ["Al", 0.6225, 0.6225, 0.0045], ["Cu", 0.0, 0.0, 0.0], ["Cu", 0.2579, 0.2579, 0.2402], ["Cu", 0.7421, 0.7421, 0.7598], ["Cu", 0.1088, 0.1088, 0.772], ["Cu", 0.8912, 0.8912, 0.228]]}, "by_method": {"r²SCAN": {"resistivity_uohm_cm": {"295 K": {"xx, along a": 5.74, "yy, along b": 3.98, "zz": 4.81, "xz": 0.68, "mean": 4.69}, "373 K": {"xx, along a": 7.53, "yy, along b": 5.21, "zz": 6.28, "xz": 0.895, "mean": 6.13}, "673 K": {"xx, along a": 14.3, "yy, along b": 9.85, "zz": 11.8, "xz": 1.67, "mean": 11.6}}, "at_295_K": {"mean_free_path_nm": {"xx, along a": 25.7, "yy, along b": 27.6, "zz": 24.9}, "current_weighted_mean_free_path_nm": {"xx, along a": 27.6, "yy, along b": 28.4, "zz": 26.7}}, "on_the_0_K_Fermi_surface": {"electron_phonon_coupling": 0.206, "transport_coupling": {"xx, along a": 0.197, "yy, along b": 0.194, "zz": 0.216}, "log_mean_phonon_meV": 22.7, "squared_plasma_energy_eV2": {"xx, along a": 37.5, "yy, along b": 52.5, "zz": 49.4}}}, "PBEsol": {"resistivity_uohm_cm": {"295 K": {"xx, along a": 5.64, "yy, along b": 3.9, "zz": 4.78, "xz": 0.666, "mean": 4.62}, "373 K": {"xx, along a": 7.4, "yy, along b": 5.11, "zz": 6.23, "xz": 0.87, "mean": 6.04}, "673 K": {"xx, along a": 14.0, "yy, along b": 9.66, "zz": 11.7, "xz": 1.63, "mean": 11.4}}, "at_295_K": {"mean_free_path_nm": {"xx, along a": 25.7, "yy, along b": 27.5, "zz": 24.8}, "current_weighted_mean_free_path_nm": {"xx, along a": 27.6, "yy, along b": 28.4, "zz": 26.6}}, "on_the_0_K_Fermi_surface": {"electron_phonon_coupling": 0.198, "transport_coupling": {"xx, along a": 0.188, "yy, along b": 0.187, "zz": 0.208}, "log_mean_phonon_meV": 22.2, "squared_plasma_energy_eV2": {"xx, along a": 36.8, "yy, along b": 51.8, "zz": 48.2}}}, "RPBE": {"resistivity_uohm_cm": {"295 K": {"xx, along a": 6.62, "yy, along b": 4.55, "zz": 5.51, "xz": 0.759, "mean": 5.38}, "373 K": {"xx, along a": 8.62, "yy, along b": 5.92, "zz": 7.16, "xz": 0.987, "mean": 7.0}, "673 K": {"xx, along a": 16.2, "yy, along b": 11.1, "zz": 13.4, "xz": 1.81, "mean": 13.1}}, "at_295_K": {"mean_free_path_nm": {"xx, along a": 22.3, "yy, along b": 24.2, "zz": 22.0}, "current_weighted_mean_free_path_nm": {"xx, along a": 24.1, "yy, along b": 25.0, "zz": 23.8}}, "on_the_0_K_Fermi_surface": {"electron_phonon_coupling": 0.221, "transport_coupling": {"xx, along a": 0.209, "yy, along b": 0.206, "zz": 0.226}, "log_mean_phonon_meV": 20.7, "squared_plasma_energy_eV2": {"xx, along a": 35.5, "yy, along b": 49.9, "zz": 46.1}}}}, "mean_resistivity_at_295_K": {"range_across_methods_as_percent_of_their_mean": 15.0, "over_copper's_in_the_same_functional": {"r²SCAN": 2.83, "PBEsol": 2.85, "RPBE": 2.88}}, "convergence_in_r²SCAN_at_295_K": {"meshes": {"electrons": [16, 16, 12], "phonons": [4, 4, 3], "scattering": [16, 16, 12]}, "compared_with": "only a scattering mesh of half the divisions", "largest_change_of_the_resistivity_along_an_axis_percent": 0.9}, "run_times": ["r²SCAN relaxation of the crystal, with a search for lower electronic states, in the DFT code (10 atoms): 187 s on 32 vCPUs (AMD EPYC).", "PBEsol relaxation of the crystal, with a search for lower electronic states, in the DFT code (10 atoms): 119 s on 32 vCPUs (AMD EPYC).", "RPBE relaxation of the crystal, with a search for lower electronic states, in the DFT code (10 atoms): 127 s on 32 vCPUs (AMD EPYC).", "r²SCAN phonons and phonon-limited resistivity, in the DFT code, 2 runs (10 atoms): 5,768 to 6,011 s each on 32 vCPUs (AMD EPYC).", "PBEsol phonons and phonon-limited resistivity, in the DFT code, 2 runs (10 atoms): 2,440 to 3,322 s each on 32 vCPUs (AMD EPYC).", "RPBE phonons and phonon-limited resistivity, in the DFT code, 2 runs (10 atoms): 2,496 to 8,233 s each on 32 vCPUs (AMD EPYC)."]}